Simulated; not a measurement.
{"formula": "Ag7PbF12", "space_group": "Cm", "property": "magnetic ground state among collinear orders", "method": {"name": "r²SCAN", "program": "dft", "known_error": "On oxides and halides that come out as metals without a U in our tests, it told rightly whether a magnet has a net moment or is an antiferromagnet in 25 of 44, and gave moments to 32 of 38 that have no magnetic order. Its competing phases and elements may have used any of our builds. Put on one zero, their energies agreed within 0.13 meV per atom in nine of ten, but about one magnetic run in fifty ended in another state."}, "notes": ["The moments are spins alone, and a site's is that within a sphere whose radius is about 0.4 of its atom's shortest bond.", "A label such as Ag2 counts that element's sites, in the structure's order.", "The values with spin–orbit coupling rest on a further run, with no atom moved and the spins started along c. All the others leave it out.", "Without a U, r²SCAN can turn an insulating oxide or halide with moments into a metal.", "r²SCAN can give a metal moments that are too large, or that the real one lacks, and can choose the wrong order."], "caution": "Some of these results are doubtful; see the notes after them.", "values": {"magnetic_order": "ferromagnetic", "kind_of_order_is_decided_in_this_method": true, "net_moment_μB_per_formula_unit": 3.0, "magnetisation_T": 0.11, "site_moments_μB": {"Ag2": 0.06, "Ag3": 0.07, "Ag1": 0.07, "Ag5": 0.43, "Ag4": 0.38, "F1": 0.11, "F3": 0.07, "F2": 0.11, "F4": 0.11, "F8": 0.1, "F7": 0.1, "F6": 0.1, "F5": 0.06}, "spin_polarisation_at_fermi_level_percent": -100, "whole_band_gap_of_the_insulating_spin_eV": 2.43, "with_spin_orbit": {"sizes_of_spin_moments_μB": {"Ag": {"from": 0.06, "to": 0.43}}, "net_spin_moment_μB_per_formula_unit": 2.95}, "without_it_on_the_same_k_points": {"sizes_of_spin_moments_μB": {"Ag": {"from": 0.06, "to": 0.43}}, "net_spin_moment_μB_per_formula_unit": 3.0}, "list_of_orders_from_another_structure_or_filling": [{"order": "parallel spins", "energy_meV_per_magnetic_atom": 0}, {"order": "spins opposed in 1/3 of the Ag–Ag pairs at 4.23 Å and half at 5.98 Å", "energy_meV_per_magnetic_atom": 10.9}, {"order": "spins opposed in 1/3 of the Ag–Ag pairs at 4.23 Å and 2/3 at 5.98 Å (0.3 μB on Ag)", "energy_meV_per_magnetic_atom": 11.2}, {"order": "no moments", "energy_meV_per_magnetic_atom": 19.7}]}, "structure": {"cell": {"a": 12.115, "b": 8.241, "c": 8.548, "beta": 134.16}, "sites": [["Ag", "2a", 0, 0, 0], ["Ag", "2a", 0.0132, 0, 0.5522], ["Ag", "2a", 0.4539, 0, 0.9257], ["Ag", "4b", 0.2604, 0.2515, 0.4846], ["Ag", "4b", 0.2814, 0.2337, 0.0188], ["Pb", "2a", 0.5365, 0, 0.5688], ["F", "2a", 0.1695, 0, 0.9655], ["F", "2a", 0.2469, 0, 0.3863], ["F", "2a", 0.786, 0, 0.9522], ["F", "2a", 0.7888, 0, 0.6019], ["F", "4b", 0.0064, 0.3264, 0.7599], ["F", "4b", 0.0319, 0.2961, 0.172], ["F", "4b", 0.21, 0.2026, 0.7115], ["F", "4b", 0.3762, 0.2716, 0.3363]], "relaxed_in": "r²SCAN", "starting_structure": "a calculated one from the Alexandria database"}, "ground_state": {"method": "r²SCAN", "program": "dft", "energy_above_hull_meV_per_atom": 34}, "notes_on_the_results": {"notes": ["By their coarse meshes of k-points, the list's energies can be several meV off.", "The runs in the list of orders had another structure, spin state or filling of the orbitals than the ground state, so their energies don't measure the coupling of its spins.", "The polarisation is averaged over about 0.1 eV, and is negative since it favours the minority spin.", "The crystal's relaxation began in space group Im-3 with 20 atoms in the primitive cell, and didn't keep that symmetry.", "The pairs that F bridges at over 140° are Ag–F–Ag at 4.15 to 4.53 Å (141 to 149°).", "This is the lowest state found from 18 collinear starts. The list's distances and energies, per magnetic atom, are from rougher runs with fewer k-points, on the structure to which parallel spins first relaxed. With the two compared states relaxed and with the full k-points, the best other state lies 4.5 meV per magnetic atom higher. The best other state turns over less often than the simplest orders do, as with two layers up and two down, or unevenly, as with one spin in four. None of those simplest orders was found below the state without moments. Against parallel spins, that lies at +19.7 meV per magnetic atom in the rougher runs. The atoms that count as magnetic here are 4/7 of the Ag.", "Parallel spins gain 51 meV per magnetic atom on leaving the crystal's symmetry, under which the electrons share a degenerate level's orbitals equally. That comes from filling some of those orbitals rather than others, together with the distortion, and mostly from the filling if the atoms hardly move.", "The ground state's Fermi level lies about 0.7 eV below a gap of about 1.5 eV, with 3 holes between them for every 20 atoms. It is a half-metal, with its gap in the majority spin."]}}